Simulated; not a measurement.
{"molecule": "LaH", "what": "The cross section and rate for the ionisation of lanthanum monohydride by electrons, with its polarisability, in the gas", "formula": "HLa", "about": "Each species is calculated as one molecule in vacuum, in its lowest form found. Molecules are chosen to fill series, and some have never been made.", "series": ["The ions of MH, in the gas", "The ions of LaX, in the gas", "The ions of LaHₙ, in the gas"], "method": {"structure": "The lowest form found of the neutral, a singlet, from starts that the learned potential OrbMol-v2 proposed. It was relaxed in ωB97X-D3(BJ), in PySCF.", "cross_section": "The binary-encounter-Bethe (BEB) model of Kim and Rudd (Phys. Rev. A 50, 3954), a formula with no fitted constant, on the binding and kinetic energies of Hartree–Fock orbitals from PySCF 2.15.1. Those are in def2-TZVP. The level with the largest share (96%) of the orbital that ωB97X-D3(BJ)'s ion lacks is moved to ωB97M-V's vertical ionisation energy, as is any that lies above that, and the others keep Hartree–Fock's energies, which are often too deep. The rates depend strongly on those levels, so they're rougher than the peak. It's the total over all the ions that a collision gives, but leaves out excitation followed by autoionisation. Orbitals of like energies are listed together. Atoms beyond Ne have that basis uncontracted, and SBKJC core potentials, after Huo and Kim (Chem. Phys. Lett. 319, 576). Ionisation from those cores is left out.", "on_G₀W₀'s_levels": "The same sum, on ωB97X-D3(BJ)'s orbitals in that basis, with their binding energies from PySCF's G₀W₀ (density-fitted, by analytic continuation), and with no level moved. Each estimates a band of the photoelectron spectrum, without spin–orbit coupling, though beyond about 20 eV a real band often breaks up into satellites. Levels that DFT puts deeper than 40 eV only keep DFT's energies, and are marked so. A level's make-up is Löwdin's, in the free atoms' orbitals. Each spin has levels of its own, which only roughly stand for the ion's multiplets.", "dipole_and_polarisability": "ωB97M-V without its VV10 term, in PySCF, with all electrons in x2c-TZVPPall and diffuse functions. The polarisability is the electronic part alone, from the dipole in small static fields."}, "checks_against_measurements": ["On 1 measured peak cross section of a transition metal's compound, BEB on Hartree–Fock's levels is off by 0.30 Å² (2.0%), but that is too few to judge. BEB on G₀W₀'s levels is off by 9.7%.", "The rates, and the cross sections away from the peak, aren't checked.", "On 23 measured first photoelectron bands of transition metals' compounds (mostly closed shells), G₀W₀ is off by a mean of 0.25 eV (2.6%) and at most 0.7 eV, which passes the limit of 5% that was set beforehand. Their deeper levels aren't checked.", "On 16 measured polarisabilities (of hydrides, halides, three metallocenes and OsO4), ωB97M-V is off by a mean of 0.31 Å³ (3.6%), which passes the limit of 6% that was set beforehand, as do its trends. It had no case like this one, so this counts as unchecked."], "doubts": ["Some of these results are doubtful; see the notes after them."], "vertical_ionisation_energy_eV": {"ωB97M-V": 5.5, "PBE0-D3(BJ)": 5.58, "r²SCAN-D4": 5.65, "B2GP-PLYP-D3(BJ)": 5.58, "CCSD(T)": 5.62}, "Hartree–Fock_orbitals_[binding_eV,kinetic_eV,electrons]": [[5.4, 10.7, 2, "moved to the ionisation energy"], [9.6, 14.5, 2], [27.9, 24.3, 4], [28.2, 23.7, 2], [48.8, 17.1, 2]], "BEB_cross_section_Å²": {"8 eV": 2.54, "10 eV": 4.15, "12 eV": 5.64, "15 eV": 7.2, "20 eV": 8.6, "30 eV": 9.44, "50 eV": 9.38, "70 eV": 8.7, "100 eV": 7.65, "200 eV": 5.34, "500 eV": 2.87, "1000 eV": 1.68}, "its_peak": {"eV": 38, "Å²": 9.59}, "BEB_rate_coefficient_for_Maxwellian_electrons_m³_per_s": {"kT = 2 eV": {"value": 5.3e-15, "with_the_methods'_highest_and_lowest_ionisation_energies": [4.7e-15, 5.3e-15]}, "kT = 3 eV": {"value": 1.8e-14, "with_the_methods'_highest_and_lowest_ionisation_energies": [1.6e-14, 1.8e-14]}, "kT = 5 eV": {"value": 5.2e-14, "with_the_methods'_highest_and_lowest_ionisation_energies": [4.9e-14, 5.2e-14]}, "kT = 10 eV": {"value": 1.3e-13, "with_the_methods'_highest_and_lowest_ionisation_energies": [1.3e-13, 1.3e-13]}}, "on_G₀W₀'s_levels": {"G₀W₀_levels_[binding_eV,kinetic_eV,electrons,make-up]": [[5.6, 10.2, 2, "68% La 6s, 28% La 5d"], [9.2, 14.8, 2, "62% H 1s, 25% La 5d"], [26.2, 24.3, 6, "99% La 5p"], [44.6, 17.4, 2, "99% La 5s", "DFT's"]], "BEB_cross_section_Å²": {"8 eV": 2.38, "10 eV": 4.06, "12 eV": 5.59, "15 eV": 7.17, "20 eV": 8.59, "30 eV": 9.53, "50 eV": 9.53, "70 eV": 8.87, "100 eV": 7.81, "200 eV": 5.46, "500 eV": 2.93, "1000 eV": 1.72}, "its_peak": {"eV": 38, "Å²": 9.71}, "BEB_rate_coefficient_for_Maxwellian_electrons_m³_per_s": {"kT = 2 eV": 5e-15, "kT = 3 eV": 1.7e-14, "kT = 5 eV": 5.1e-14, "kT = 10 eV": 1.3e-13}, "agreement": "Its first level, at 5.61 eV, is 2% above ωB97M-V's vertical ionisation energy without its spin–orbit shift. Its peak is 1% above that on Hartree–Fock's levels, and its rate at kT = 3 eV is 3% below theirs."}, "in_ωB97M-V": {"dipole_moment_D": 2.82, "mean_polarisability_Å³": 26.4}, "atoms_in_ωB97X-D3(BJ)_Å": "La 0.000 0.000 0.000; H -1.710 0.408 1.101", "notes_on_the_results": {"doubts": ["In ωB97M-V, LaH is a mixture of spins (⟨S²⟩ is 0.30, against 0.00 for a pure singlet), and no energy is corrected for that.", "The lowest state of LaH⁺ at the neutral's structure differs from the neutral's by more than one electron's orbital, so a spectrum's first strong band may be another's."]}, "run_times": ["ωB97X-D3(BJ) relaxations of a neutral species, with its vibrations, and its single points in four functionals and with spin–orbit coupling, and its ions at that structure, its Hartree–Fock orbitals and its dipole in small fields, in PySCF (2 atoms): 150 s on 4 vCPUs (Intel Xeon).", "ωB97X-D3(BJ) single points of a neutral and its cation, with the neutral's Hartree–Fock orbitals and G0W0 levels, in PySCF (2 atoms): 13 s on 4 vCPUs (AMD EPYC)."]}